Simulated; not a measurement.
{"material": "amorphous SiO₂/largely crystalline HfO₂ with an oxide layer of 75% Nb and 25% Dy", "family": "dipole layers between amorphous silica and largely crystalline hafnia", "design": {"dopant": "Dy", "codopant": "Nb", "share": 75}, "added_cations_1e14_per_cm2": {"Dy": 1.81, "Nb": 5.44}, "method": "Learned potentials made this structure. NEP89 quenched the two films, and PET-MAD relaxed them, and then, with every mass set to 25 u, melted the middle of the stack at 5000 K, held it at 3200 K for 4.5 ps, cooled it to 1400 K in 9 ps and then to 100 K, and relaxed it. r²SCAN in our DFT code at 500 eV (PAW, Γ point, dipole correction) then relaxed it for up to 12 steps, towards 0.12 eV/Å. Atoms tagged 0 stayed where the potentials put them, and those tagged 2 moved as one body. The undoped stacks' and crystalline oxides' values were calculated beforehand in our DFT code, with the same PAW files. A threshold shift is the vacuum step of a blank, which is the same stack with a layer of HfO₂, less this stack's. The learned potential is poor for open 4f shells, so it melted Y in place of Dy, and only the DFT relaxation tells the two apart. There Dy is trivalent, with its 4f electrons held in the core, so their levels are left out of the gap.", "check_against_measurements": "This method missed its check: for six elements, differences between mean shifts were 0.32 V off, where 0.25 was allowed and predicting no change gives 0.44. That supports a large change's direction, and not its size. The other quantities are unchecked. Measured with Dy alone, in other stacks: about −0.25 V from a 1 nm cap, of which an unknown share reached the interface (Van Elshocht et al., Journal of Vacuum Science and Technology B 27, 209, 2009). No measured shift was compared for Nb.", "limits": "There is no silicon channel, gate metal or fixed charge, and the layer was put at the interface by hand. The potentials have no explicit long-range electrostatics. PET-MAD's energies favour large dipoles more than r²SCAN's do, so it probably exaggerates differences between layers. The slab's free faces can set its gap. The melt's height is fixed by an assumed volume for each oxide, which the added thickness mostly repeats.", "note": "This is one small glass. Its step scatters from glass to glass by 0.6 to 1.2 V, depending on the layer, so only the mean of many is a prediction. A state's shares are as our DFT code divides it among the atoms, and another division would give other shares.", "caution": "Some of these results are doubtful; see the notes after them.", "zero_of_the_shifts": "The blank only adds HfO₂ to HfO₂, which should shift nothing, yet its vacuum step lies 0.26 ± 0.05 V from that of the stack with no layer, for an unknown cause. So the zero of these shifts is unsure by about that much, and those from the blank were mostly more negative than the measured ones. This layer's mean shift is negative from the blank and positive from the stack with no layer, so the calculation doesn't show which way it moves a threshold.", "threshold_shift_of_all_cells_V": {"mean": -0.151, "standard_error": 0.07, "cells": 128, "mean_from_the_stack_with_no_layer": 0.113}, "r2SCAN": {"vacuum_step_hafnia_less_silica_eV": -1.357, "slab_gap_eV": 3.412, "highest_filled_state_shares": {"Si": 0.0, "O": 0.95, "Hf": 0.04, "Dy": 0.0, "Nb": 0.0}, "lowest_empty_state_shares": {"Si": 0.0, "O": 0.34, "Hf": 0.04, "Dy": 0.0, "Nb": 0.62}, "threshold_shift_V": -0.575, "largest_force_left_eV_per_angstrom": 0.109, "dopants": {"Dy": {"effective_coordination_number": 5.79, "oxygen_bond_angstrom": 2.267, "share_of_its_oxygens_on_Si": 0.15, "share_of_its_oxygens_on_Hf": 0.85}, "Nb": {"effective_coordination_number": 4.6, "oxygen_bond_angstrom": 1.913, "share_of_its_oxygens_on_Si": 0.28, "share_of_its_oxygens_on_Hf": 0.56}}, "Si_O_Si_bridges": 44, "oxygens_on_one_Si": 8, "O_O_bonds": 0}, "structure_from_the_learned_potentials": {"cell_angstrom": [10.5, 10.5, 30.0], "elements": "Si O O O O Si Si O O O Si O Si O O Si Si O Si Si O O O O O O O Si O O Si O O O O O O O Si O Si Si O O Si O Si O O O O Si O O O O Si O O O Si O O Si O O Si O O Si Si Si O Hf Hf O O O O O O O O Hf O Hf O O O O O Hf O Hf O Hf O O O O O Hf Hf O O Hf Hf O O O O O Hf Hf O O O O Hf Hf O O O O Hf Hf O O O O Hf Hf O O Hf Hf O Hf Hf O O O Hf O O O O Dy O O O Nb O O Nb O O O O Nb O O Nb O Nb O O Nb O Dy", "tags": "00000101101101110010101010110010110000110110010101101101111000011010010022122212111111222121212112212111221211122211112212211211122222211221221111111111111111111111111111", "positions_angstrom": [[2.89, 8.423, 5.971], [7.888, 6.806, 6.319], [8.286, 2.009, 7.297], [9.665, 8.575, 5.823], [4.387, 8.602, 5.396], [8.271, 3.303, 11.903], [6.776, 9.222, 8.852], [3.172, 2.13, 10.676], [0.502, 4.72, 12.884], [8.072, 8.752, 7.988], [10.394, 9.724, 12.417], [0.112, 6.152, 10.612], [1.938, 3.24, 7.038], [6.992, 0.371, 9.346], [4.897, 2.747, 16.067], [9.06, 5.892, 10.134], [1.843, 8.073, 8.512], [3.144, 2.26, 6.558], [7.883, 7.885, 12.146], [1.388, 6.0, 6.513], [5.764, 2.314, 10.783], [4.971, 0.527, 5.806], [1.459, 9.244, 12.322], [1.742, 9.541, 5.614], [8.626, 4.618, 11.022], [8.966, 5.626, 8.507], [8.191, 7.177, 10.676], [10.319, 4.761, 14.356], [0.643, 9.047, 7.971], [0.4, 2.81, 6.734], [9.974, 1.476, 10.368], [2.182, 4.626, 6.275], [4.066, 8.247, 11.963], [6.9, 3.81, 12.713], [7.006, 9.18, 5.561], [5.868, 2.868, 6.25], [1.496, 6.551, 8.044], [10.315, 5.756, 6.215], [2.462, 8.171, 11.658], [5.897, 8.463, 9.977], [8.16, 8.385, 6.394], [4.47, 1.65, 11.518], [3.29, 8.048, 15.846], [10.125, 0.452, 6.343], [8.85, 5.644, 6.884], [0.627, 2.54, 10.804], [0.329, 9.528, 6.433], [2.198, 8.164, 10.069], [4.987, 1.571, 8.309], [8.512, 2.139, 10.742], [2.07, 6.723, 12.369], [9.874, 1.693, 7.315], [10.092, 0.008, 11.021], [4.673, 0.062, 11.286], [2.157, 7.042, 5.536], [7.141, 6.823, 13.108], [5.345, 9.108, 11.377], [2.241, 4.579, 10.938], [9.319, 8.512, 12.591], [5.635, 9.435, 7.726], [4.702, 1.822, 6.717], [6.578, 3.609, 8.612], [3.113, 8.473, 7.588], [1.162, 5.518, 11.67], [9.088, 2.731, 13.17], [1.97, 3.516, 8.623], [2.016, 3.15, 10.208], [10.328, 1.296, 8.8], [8.047, 4.34, 6.42], [6.244, 1.906, 9.288], [7.188, 3.207, 7.142], [5.518, 9.542, 6.112], [3.499, 2.116, 22.777], [10.498, 0.646, 24.17], [3.657, 9.871, 20.426], [6.994, 2.116, 22.781], [5.244, 4.603, 24.547], [5.249, 7.044, 24.598], [2.382, 5.82, 19.647], [5.25, 9.853, 24.543], [2.081, 0.683, 20.382], [10.344, 0.706, 16.168], [7.367, 6.356, 19.539], [5.226, 2.037, 19.17], [0.064, 9.253, 19.173], [0.074, 4.588, 20.257], [10.495, 4.644, 22.59], [10.493, 7.367, 22.784], [0.004, 9.895, 22.586], [8.641, 8.802, 20.953], [1.751, 9.85, 24.541], [5.528, 7.395, 19.232], [3.496, 4.644, 22.591], [3.461, 4.453, 20.484], [10.496, 2.118, 22.784], [6.848, 4.659, 20.362], [1.959, 8.648, 20.96], [3.497, 7.365, 22.787], [8.744, 4.603, 24.545], [7.089, 4.52, 15.8], [7.001, 7.363, 22.778], [1.45, 4.146, 16.66], [1.587, 7.577, 19.279], [10.408, 6.535, 20.02], [1.751, 1.792, 24.593], [3.499, 0.646, 24.168], [7.285, 10.347, 17.057], [8.743, 7.048, 24.604], [8.72, 3.907, 20.72], [0.277, 1.484, 18.951], [5.496, 6.587, 17.456], [3.503, 9.89, 22.586], [6.997, 5.897, 24.174], [8.745, 3.233, 23.072], [5.034, 5.827, 20.413], [0.636, 7.516, 17.498], [5.28, 3.302, 20.914], [0.47, 4.204, 18.339], [6.996, 0.648, 24.172], [8.746, 8.483, 23.069], [6.934, 8.979, 18.839], [1.744, 4.6, 24.546], [8.751, 9.856, 24.537], [8.692, 0.92, 20.693], [5.339, 4.774, 16.762], [1.746, 8.481, 23.069], [5.298, 8.651, 20.945], [10.179, 0.324, 13.571], [0.601, 8.702, 15.009], [5.244, 1.796, 24.6], [5.246, 3.235, 23.072], [5.25, 8.481, 23.07], [1.74, 7.042, 24.599], [6.997, 9.893, 22.589], [10.492, 5.896, 24.175], [7.146, 10.22, 20.527], [1.67, 3.567, 21.009], [1.747, 3.234, 23.07], [3.494, 5.895, 24.177], [8.805, 9.028, 16.945], [8.745, 1.796, 24.599], [6.998, 4.641, 22.59], [10.469, 0.098, 20.564], [3.613, 8.413, 18.831], [0.858, 5.616, 15.294], [5.091, 5.496, 14.63], [2.584, 3.668, 14.558], [8.912, 7.79, 18.972], [3.955, 0.511, 18.482], [7.808, 1.05, 15.458], [3.224, 5.092, 16.693], [3.621, 2.208, 14.902], [6.907, 1.062, 18.565], [4.344, 1.97, 13.101], [9.47, 1.569, 14.798], [6.063, 3.875, 18.551], [3.336, 0.317, 15.293], [3.337, 2.95, 19.046], [5.289, 0.704, 20.684], [3.676, 9.586, 16.682], [8.878, 5.387, 14.193], [2.195, 2.266, 16.712], [6.933, 5.157, 14.051], [5.553, 9.678, 16.523], [0.247, 9.214, 16.612], [10.356, 3.368, 15.287], [6.756, 9.092, 12.186], [2.02, 1.454, 18.484], [1.889, 10.137, 17.472], [2.982, 6.183, 14.747]]}, "structure_after_r2SCAN": {"cell_angstrom": [10.5, 10.5, 30.0], "elements": "Si O O O O Si Si O O O Si O Si O O Si Si O Si Si O O O O O O O Si O O Si O O O O O O O Si O Si Si O O Si O Si O O O O Si O O O O Si O O O Si O O Si O O Si O O Si Si Si O Hf Hf O O O O O O O O Hf O Hf O O O O O Hf O Hf O Hf O O O O O Hf Hf O O Hf Hf O O O O O Hf Hf O O O O Hf Hf O O O O Hf Hf O O O O Hf Hf O O Hf Hf O Hf Hf O O O Hf O O O O Dy O O O Nb O O Nb O O O O Nb O O Nb O Nb O O Nb O Dy", "tags": "00000101101101110010101010110010110000110110010101101101111000011010010022122212111111222121212112212111221211122211112212211211122222211221221111111111111111111111111111", "positions_angstrom": [[2.89, 8.423, 5.971], [7.888, 6.806, 6.319], [8.286, 2.009, 7.297], [9.665, 8.575, 5.823], [4.387, 8.602, 5.396], [8.428, 3.329, 11.887], [6.776, 9.222, 8.852], [3.23, 2.095, 10.658], [0.684, 4.704, 12.794], [8.072, 8.752, 7.988], [10.57, 9.773, 12.393], [0.244, 6.158, 10.547], [1.938, 3.24, 7.038], [7.004, 0.371, 9.334], [5.218, 2.808, 15.991], [9.174, 5.918, 10.115], [1.843, 8.073, 8.512], [3.144, 2.26, 6.558], [8.05, 7.959, 12.125], [1.388, 6.0, 6.513], [5.821, 2.323, 10.757], [4.971, 0.527, 5.806], [1.63, 9.297, 12.272], [1.742, 9.541, 5.614], [8.778, 4.627, 10.981], [8.966, 5.626, 8.507], [8.352, 7.225, 10.671], [10.567, 4.851, 14.281], [0.643, 9.047, 7.971], [0.4, 2.81, 6.734], [10.057, 1.483, 10.372], [2.182, 4.626, 6.275], [4.189, 8.239, 11.972], [7.066, 3.847, 12.67], [7.006, 9.18, 5.561], [5.868, 2.868, 6.25], [1.496, 6.551, 8.044], [10.315, 5.756, 6.215], [2.591, 8.192, 11.623], [5.956, 8.433, 9.987], [8.16, 8.385, 6.394], [4.547, 1.645, 11.489], [3.649, 8.08, 15.691], [10.125, 0.452, 6.343], [8.85, 5.644, 6.884], [0.702, 2.56, 10.795], [0.329, 9.528, 6.433], [2.281, 8.169, 10.045], [4.987, 1.571, 8.309], [8.601, 2.124, 10.772], [2.197, 6.738, 12.302], [9.874, 1.693, 7.315], [10.228, 0.008, 10.984], [4.749, 0.052, 11.276], [2.157, 7.042, 5.536], [7.325, 6.908, 13.098], [5.457, 9.121, 11.386], [2.395, 4.586, 10.876], [9.475, 8.585, 12.596], [5.635, 9.435, 7.726], [4.702, 1.822, 6.717], [6.578, 3.609, 8.612], [3.113, 8.473, 7.588], [1.313, 5.53, 11.591], [9.28, 2.813, 13.152], [1.97, 3.516, 8.623], [2.098, 3.143, 10.197], [10.328, 1.296, 8.8], [8.047, 4.34, 6.42], [6.261, 1.907, 9.263], [7.188, 3.207, 7.142], [5.518, 9.542, 6.112], [3.962, 2.181, 22.583], [10.961, 0.711, 23.976], [4.105, 9.939, 20.242], [7.457, 2.18, 22.588], [5.706, 4.668, 24.353], [5.712, 7.109, 24.404], [2.846, 5.881, 19.461], [5.713, 9.918, 24.349], [2.52, 0.74, 20.203], [10.673, 0.77, 16.074], [7.81, 6.405, 19.35], [5.665, 2.088, 18.97], [0.506, 9.32, 18.968], [0.525, 4.665, 20.109], [10.958, 4.708, 22.396], [10.956, 7.432, 22.591], [0.467, 9.96, 22.392], [9.115, 8.877, 20.748], [2.214, 9.915, 24.347], [5.984, 7.446, 19.086], [3.959, 4.709, 22.397], [3.916, 4.506, 20.291], [10.959, 2.183, 22.59], [7.3, 4.709, 20.175], [2.406, 8.708, 20.763], [3.96, 7.43, 22.593], [9.207, 4.668, 24.351], [7.417, 4.577, 15.719], [7.464, 7.428, 22.584], [1.795, 4.249, 16.505], [2.035, 7.63, 19.089], [10.872, 6.609, 19.854], [2.214, 1.856, 24.399], [3.962, 0.71, 23.974], [7.686, 10.338, 16.912], [9.206, 7.112, 24.411], [9.178, 3.973, 20.546], [0.717, 1.572, 18.809], [5.856, 6.653, 17.315], [3.966, 9.954, 22.392], [7.46, 5.962, 23.98], [9.208, 3.298, 22.878], [5.496, 5.879, 20.258], [1.06, 7.58, 17.325], [5.733, 3.351, 20.72], [0.843, 4.278, 18.188], [7.459, 0.713, 23.978], [9.209, 8.548, 22.876], [7.381, 9.025, 18.675], [2.207, 4.664, 24.352], [9.214, 9.921, 24.344], [9.142, 0.985, 20.51], [5.652, 4.847, 16.65], [2.209, 8.546, 22.875], [5.736, 8.713, 20.758], [10.409, 0.422, 13.5], [0.954, 8.801, 14.844], [5.707, 1.861, 24.406], [5.709, 3.3, 22.878], [5.713, 8.546, 22.877], [2.203, 7.107, 24.405], [7.46, 9.958, 22.395], [10.955, 5.96, 23.981], [7.598, 10.294, 20.342], [2.132, 3.63, 20.816], [2.21, 3.298, 22.876], [3.957, 5.96, 23.983], [9.216, 9.049, 16.786], [9.208, 1.861, 24.405], [7.461, 4.706, 22.396], [10.905, 0.133, 20.382], [4.057, 8.496, 18.628], [1.159, 5.704, 15.156], [5.385, 5.537, 14.555], [2.916, 3.794, 14.458], [9.364, 7.824, 18.782], [4.388, 0.566, 18.297], [8.103, 1.13, 15.369], [3.541, 5.204, 16.573], [3.897, 2.287, 14.871], [7.341, 1.1, 18.387], [4.502, 2.004, 13.052], [9.751, 1.67, 14.747], [6.482, 3.936, 18.379], [3.746, 0.365, 15.22], [3.778, 3.009, 18.835], [5.731, 0.765, 20.491], [4.107, 9.586, 16.547], [9.148, 5.529, 14.116], [2.526, 2.346, 16.539], [7.208, 5.21, 13.985], [5.975, 9.641, 16.352], [0.645, 9.293, 16.462], [10.63, 3.469, 15.219], [6.897, 9.148, 12.143], [2.442, 1.491, 18.309], [2.298, 10.212, 17.32], [3.289, 6.243, 14.576]]}, "notes_on_the_results": {"known_limit": "Where our DFT code holds a lanthanide's 4f shell in the core, it uses pslibrary's PAW files with an added f projector. That projector was set by agreement with VASP, so a repeat in VASP isn't wholly independent. "}, "run_times": ["melt and quench of 2 cells with the learned potential PET-MAD, 64 runs (170 atoms): 2,602 to 6,623 s each on 4 vCPUs (AMD EPYC, Intel Xeon).", "r²SCAN relaxation in our DFT code, 128 runs (170 atoms): 112 to 731 s each on 16 vCPUs (AMD EPYC, Intel Xeon).", "HSE06 single point in our DFT code, 4 runs (170 atoms): 587 to 910 s each on 16 vCPUs (AMD EPYC, Intel Xeon)."]}